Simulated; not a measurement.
{"formula": "AsN", "space_group": "C2/m", "property": "orbital make-up of the electronic states", "method": {"name": "r²SCAN+rVV10, with Löwdin's projections of the states", "program": "our DFT code", "known_error": "In our tests on 61 crystals, our DFT code and VASP agreed within 0.05 eV on a centre and 1 point on a share nine times in ten, but another choice of orbitals often changes a share by 10 to 60% of itself, and typically moves a centre by 0.1 eV, or by 0.3 for an early metal's d and 0.7 for a metal's p."}, "notes": ["Our DFT code projects the states on free atoms' orbitals, made orthogonal by Löwdin's method, and our own script averages over energy, so counts and shares are approximate.", "A shell's centre is the mean energy of the middle 80% of its filled states, over all its element's atoms, and its marks are the means around their 10% and 90% points. Its count includes its share of the bonds, so a formally empty shell has one too.", "What a shell has below the lowest energy that is counted, as in the 2s bands of N, O and F, is left out, so its count can be short.", "Energies are from the valence-band top, and states are counted down to −12 eV, or −17 for As 4s. A shell may have gaps between its marks, so its centre is a mean and needn't be a level. Weight in a distant band can pull a mark far out, and the centre too.", "The shares of the highest filled and the lowest empty state are means over any states that are degenerate with them. Those within 0.3 eV can differ, since a flatter band nearby can outweigh that state.", "The rest of the states lies in shells that aren't named, such as most elements' outer s, or in no orbital, as between the atoms.", "The remaining notes are on the crystal's structure and ground state.", "The gap in r²SCAN+rVV10 is typically 20 to 30% too narrow, by our tests."], "values": {"filled_shells": {"As 4s": {"electrons_per_atom": 1.8, "centre_eV": -9.81, "lower_mark_eV": -13.4, "upper_mark_eV": -3.7}, "As 4p": {"electrons_per_atom": 3.0, "centre_eV": -2.44, "lower_mark_eV": -6.5, "upper_mark_eV": -0.5}, "N 2p": {"electrons_per_atom": 3.0, "centre_eV": -6.58, "lower_mark_eV": -8.5, "upper_mark_eV": -5.3}}, "shares_within_0.3_eV_of_the_valence_band_top_percent": {"As 4p": 86, "As 4s": 9, "N 2p": 2, "the rest": 3}, "shares_within_0.3_eV_of_the_conduction_band_bottom_percent": {"As 4p": 78, "As 4s": 9, "N 2p": 6, "the rest": 7}, "shares_of_the_highest_filled_state_percent": {"As 4p": 98, "the rest": 2}, "shares_of_the_lowest_empty_state_percent": {"As 4p": 79, "As 4s": 9, "N 2p": 6, "the rest": 7}}, "structure": {"cell": {"a": 6.188, "b": 3.562, "c": 9.017, "beta": 110.85}, "sites": [["As", "4i", 0.2087, 0, 0.0813], ["N", "4i", 0.0275, 0, 0.4486]], "relaxed_in": "r²SCAN+rVV10", "starting_structure": "a calculated one from the Alexandria database"}, "ground_state": {"method": "r²SCAN+rVV10", "program": "our DFT code", "energy_above_hull_meV_per_atom": 21, "magnetic_order": "none"}, "repeats": [{"of": "the analysis of the shells", "report": ["Our own script projected VASP's r²SCAN+rVV10 states of our DFT code's structure on free atoms' orbitals, made orthogonal by Löwdin's method, so counts and shares are approximate.", "Filled states per atom, of the shells that this analysis covers, with their centre, and in brackets their mean energies around the 10% and the 90% mark: As 4s, 1.8 electrons at −9.83 eV (−13.41 to −3.77); As 4p, 3.0 electrons at −2.42 eV (−6.45 to −0.46); N 2p, 3.0 electrons at −6.57 eV (−8.49 to −5.30).", "Energies are from the valence-band top, and states are counted down to −12 eV, or −17 for As 4s. A shell may have gaps between its marks, and a little weight in a distant band can pull either one far out."]}, {"of": "the analysis of the band edges", "report": ["Our own script projected VASP's r²SCAN+rVV10 states of our DFT code's structure on free atoms' orbitals, made orthogonal by Löwdin's method, so counts and shares are approximate.", "States within 0.3 eV of the valence-band top: 86% As 4p, 9% As 4s, 2% N 2p and 3% in other orbitals. The highest filled state itself is 98% As 4p.", "States within 0.3 eV of the conduction-band bottom: 79% As 4p, 9% As 4s, 5% N 2p and 7% in other orbitals. The lowest empty state itself is 79% As 4p, 9% As 4s, 5% N 2p and 6% in other orbitals.", "The analysis covers only As 4s, As 4p and N 2p, so any other shell counts among the other orbitals, however large its part."]}], "run_times": {"this_property": ["Our DFT code, r²SCAN+rVV10 single point with density of states (4 atoms, 8×8×8 k-mesh, 18×18×18 k-mesh for the density of states): 21 s on 16 vCPUs (AMD EPYC)."]}}